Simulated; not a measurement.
{"film": "amorphous In–Ga oxide (In:Ga = 3:1)", "defect": "one added H", "method": "Plane-wave PAW DFT in VASP 6.6.1, with the potentials In_d, Ga_d_GW, Zn, O and H, at 450 eV, in a periodic amorphous cell of about 72 metal atoms, made self-consistent at the one k-point (¼, ¼, ¼). Each run begins with a rough one in PBEsol, which in a charged cell gives a BRMIX warning, as it starts from neutral atoms. Every run is a single point at a structure that r²SCAN relaxed in our DFT code, in a cell that a learned potential had quenched. A defect's structure is a minimum from a search about one site. It needn't be the lowest there, nor its charge the stable one. The cell has one defect for about 100 O, and a uniform background cancels any charge. Its O are matched to the perfect film's by the least movement, which also names any vacant site, and a distance from the defect is from the nearest of that site and its H. r²SCAN and LAK are meta-GGAs, and HSE06 is a screened hybrid. A quadrupole coupling, as NMR sees it, is C_Q = eQV_zz/h, where V_zz is the largest principal value in size of the electric field gradient at the nucleus, with the atoms at rest and no spin. η is that tensor's asymmetry, from 0 to 1, and near 1 the sign of C_Q means little. Q is 2.85783 for ²H, −25.58 for ¹⁷O, 772 for ¹¹⁵In, 107 for ⁷¹Ga and 122 for ⁶⁷Zn, in mb (Pyykkö, Mol. Phys. 116, 1328, 2018), the last good to 8%. The cores are frozen, so their polarisation is left out. The atoms described are any H, any hydroxyl's O, the nearest metal to any H on metal and, where electrons are trapped, the nearby metal or pair of metals whose spheres gain most s electrons in r²SCAN. Beside an H, those must also match the metals that hold the electrons in our DFT code. If that leaves no O or no metal, the most changed one is added, which is that within 4 Å whose 1s level the defect moves most, up or down. In, Ga and Zn count as bonded to O within 2.65, 2.35 and 2.5 Å, and to H within 2.45, 2.2 and 2.25, and H to O within 1.3.", "film's_making": "The film is modelled by 8 cubic, periodic and stoichiometric cells of 180 atoms, with no surface and no hydrogen of their own. A learned potential cooled each from a melt, at 10 K/ps from 1,900 to 700 K, at no pressure. r²SCAN relaxed the cells to zero pressure, though a cube keeps a shear stress of about 1 GPa, and aged them: it put a vacancy (neutral, and +2) or a proton at each O, or a hydride beside each metal atom, relaxed, undid that and relaxed again, and kept any form that was over 0.04 eV lower with no O–O or metal–metal bond. A wider search can still find lower ones. A sputtered or ALD film isn't made so, and its structure may differ.", "known_errors": "Against PySCF's r²SCAN with all electrons in 11 small molecules, the gradients at In, Ga and Zn were on average 10 to 12% too small with the usual potentials, and 2 to 4% with semicore ones, which free the next s and p shells. With either they were about 4% too small at O, and 3% too large at H. In four cells of amorphous InGaZnO₄, semicore potentials raised In's by 10%, Ga's by 9% and Zn's by 4%. No value here is corrected for that. In five defects' cells with the usual potentials, a cutoff of 600 eV or four k-points moved an element's in r²SCAN by under 1% on average. No larger cell was tried, and no second code has repeated a film.", "lab_check": "Against seven measured couplings of Zn, Ga and O in crystalline oxides and hydroxides, r²SCAN's median miss was 20%, which misses our bar of 15%, LAK's 20% and HSE06's 18%. r²SCAN's were 20 to 26% too small at three Ga, 43% at the one Zn, and up to 17% too large at three O. With semicore potentials, which we tried afterwards, its median miss was 18%. We found none at In or H, or in a film.", "series": "Quadrupole couplings: added H atoms in amorphous In–Ga oxide (In:Ga = 3:1)", "cell": {"name": "cell 6, site 129", "atoms_with_no_defect": "In54 Ga18 O108", "side_Å": 13.28, "film's_density_g/cm³": 6.51}, "charge": "−1", "hydrogen_is": "a hydroxyl", "atoms_within_4_Å_of_the_defect_or_described_below,_by_their_numbers_in_this_cell,_xyz_in_Å": "H 180: 0.00 0.00 0.00; O 112: 0.48 -0.42 0.81; O 150: -0.69 0.63 -1.13; In 50: -0.57 1.25 1.88; In 42: -0.78 -1.57 -1.59; O 98: 1.15 2.17 0.99; In 47: 2.53 0.46 0.65; O 129: -2.38 0.63 1.03; In 51: 0.73 2.27 -1.69; In 37: -0.21 -2.59 1.35; O 92: -1.90 -2.31 0.06; O 91: 1.05 -1.38 -2.62; O 165: 2.55 1.11 -1.52; O 87: 0.55 -3.14 -0.50; O 102: -0.73 -1.34 2.96; In 4: -2.66 1.24 -1.68; O 115: 3.07 -1.60 0.41; In 38: -3.40 -1.16 0.98; O 94: -2.33 -0.68 -2.86; O 149: 2.51 0.10 2.78; O 179: -0.29 1.30 -3.66; In 17: 2.44 -2.83 -1.27; In 14: -1.46 3.84 -0.24", "about_this_form": ["Its H is bonded as at charge +1, and metals nearby trap the two further electrons. Except in Ga-rich films with no In, such forms nearly always lie over their site's form at +1 in HSE06, even with the Fermi level at the conduction edge."], "nuclei": [{"nucleus": "²H of atom 180", "is": "a hydroxyl's H", "neighbours_(and_how_many_O_each_metal_has)": "nearest O at 1.027 and 1.47 Å; its O has In at 2.23 Å (6 O), In at 2.24 Å (5 O), In at 2.35 Å (6 O)", "C_Q_MHz": {"r²SCAN": 0.134, "LAK": 0.128, "HSE06": 0.134}, "η": {"r²SCAN": 0.15, "LAK": 0.17, "HSE06": 0.15}}, {"nucleus": "¹⁷O of atom 112", "is": "a hydroxyl's O", "neighbours_(and_how_many_O_each_metal_has)": "In at 2.23 Å (6 O), In at 2.24 Å (5 O), In at 2.35 Å (6 O); H at 1.027 Å", "from_the_defect_Å": 1.03, "in_the_perfect_film": "In at 2.19 Å (6 O), In at 2.23 Å (6 O), In at 2.29 Å (6 O), In at 2.36 Å (6 O)", "moved_from_there_Å": 0.48, "in_the_perfect_film_in_r²SCAN": {"C_Q_MHz": -2.72, "η": 0.22}, "C_Q_MHz": {"r²SCAN": -3.11, "LAK": -3.46, "HSE06": -3.02}, "η": {"r²SCAN": 0.36, "LAK": 0.3, "HSE06": 0.39}}, {"nucleus": "¹¹⁵In of atom 14", "is": "a metal with a share of the trapped electrons", "neighbours": "O at 2.07, 2.22 and 2.33 Å; nearest metal In at 3.06 Å", "from_the_defect_Å": 4.11, "in_the_perfect_film": "O at 2.02, 2.05, 2.20, 2.20 and 2.27 Å; nearest metal In at 3.19 Å", "moved_from_there_Å": 0.47, "s_electrons_gained_in_r²SCAN": 0.15, "in_the_perfect_film_in_r²SCAN": {"C_Q_MHz": -287, "η": 0.41}, "C_Q_MHz": {"r²SCAN": -355, "LAK": -371, "HSE06": -376}, "η": {"r²SCAN": 0.48, "LAK": 0.47, "HSE06": 0.47}}], "other_atoms_within_4_Å": {"columns": "the atom (and its neighbours), its distance from the defect in Å, C_Q in MHz in the perfect film in r²SCAN, the same here in r²SCAN, LAK and HSE06, and η here in r²SCAN", "rows": ["O 150 (In3) 1.47 5.89 5.43 5.16 5.61 0.10", "In 50 (5 O, was 6 O) 2.33 242 171 168 179 0.85", "In 42 (6 O) 2.36 148 139 -139 146 1.00", "O 98 (In3) 2.65 4.44 3.58 3.34 3.86 0.54", "In 47 (6 O) 2.65 -166 -98 -96 -104 0.61", "O 129 (In3, was In4) 2.67 1.51 3.63 3.35 3.87 0.71", "In 51 (5 O) 2.92 -258 201 206 211 0.75", "In 37 (6 O) 2.93 170 231 228 241 0.83", "O 92 (In3Ga) 3.00 -1.80 -1.94 -1.88 -1.99 0.60", "O 91 (In3Ga) 3.14 -2.35 2.83 2.66 2.93 0.84", "O 165 (In4) 3.17 1.55 1.80 1.71 1.89 0.75", "O 87 (In4) 3.23 -2.01 -2.04 -1.85 -2.20 0.80", "O 102 (In2Ga, was In3Ga) 3.33 -1.09 3.25 2.98 3.46 0.67", "In 4 (5 O, was 6 O) 3.38 -125 187 185 197 0.55", "O 115 (In2Ga) 3.49 5.48 5.74 5.35 5.96 0.39", "In 38 (5 O) 3.73 236 285 284 297 0.58", "O 94 (In3Ga) 3.75 1.59 2.81 2.70 2.88 0.67", "O 149 (In3) 3.75 5.21 5.12 4.78 5.37 0.26", "O 179 (In2Ga) 3.90 4.94 4.53 4.18 4.78 0.83", "In 17 (6 O) 3.94 -248 -294 -295 -307 0.35"]}, "run_times": ["r²SCAN ground state, with core levels and field gradients, in VASP, 2 runs (180 to 181 atoms): 584 to 853 s each on 16 vCPUs (AMD EPYC).", "LAK ground state, with core levels and field gradients, in VASP (181 atoms): 629 s on 16 vCPUs (AMD EPYC).", "HSE06 ground state, with core levels and field gradients, in VASP (181 atoms): 3,012 s on 16 vCPUs (AMD EPYC)."]}